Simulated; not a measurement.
{"formula": "Cu6Zn3Sn3Se4S8", "space_group": "Cm", "property": "Bader charges", "method": {"name": "r²SCAN, with Bader's analysis of the density", "program": "our DFT code", "known_error": "In our tests on over 100 crystals, our DFT code's and VASP's mean charges of an element differed by 0.01 e in the median, and by about 0.3 e at most, in perchlorates, where our DFT code's match a calculation with all the electrons."}, "notes": ["Sites are numbered by element in the order of the structure's list, and are given only where an element's atoms differ by 0.05 e or more.", "A Bader charge is not an oxidation state: in a salt it's usually smaller, and in an alloy it also counts how the atoms share the space.", "Our own script averages the atoms' charges, and gives any maximum of the density on a bond between two like atoms of a non-metal or metalloid to those atoms.", "The values leave out spin–orbit coupling.", "The remaining notes are on the crystal's structure and ground state.", "The ground state's band edges weren't searched for again with spin–orbit coupling, so its gap with that may be too wide. The ground state's two gaps alone don't show whether spin–orbit coupling has inverted the bands.", "r²SCAN puts Cu's and Ag's filled d levels too high, so such a compound's gap is typically 0.6 to 1.1 eV too narrow, and can close."], "structure": {"cell": {"a": 7.799, "b": 7.742, "c": 17.033, "beta": 103.3}, "sites": [["Cu", "4b", 0, 0.2345, 0], ["Cu", "4b", 0.1628, 0.2498, 0.3289], ["Cu", "4b", 0.3354, 0.2361, 0.6698], ["Zn", "2a", 0.1785, 0, 0.8422], ["Zn", "2a", 0.507, 0, 0.5133], ["Zn", "2a", 0.8412, 0, 0.1723], ["Sn", "2a", 0.0023, 0, 0.5086], ["Sn", "2a", 0.3323, 0, 0.1702], ["Sn", "2a", 0.6662, 0, 0.8401], ["Se", "2a", 0.2189, 0, 0.4168], ["Se", "2a", 0.5495, 0, 0.0791], ["Se", "2a", 0.695, 0, 0.4161], ["Se", "2a", 0.8852, 0, 0.7499], ["S", "2a", 0.0335, 0, 0.084], ["S", "2a", 0.3686, 0, 0.7529], ["S", "4b", 0.0493, 0.2551, 0.5973], ["S", "4b", 0.2141, 0.2437, 0.9275], ["S", "4b", 0.3772, 0.2565, 0.2578]], "relaxed_in": "r²SCAN", "starting_structure": "a calculated one from the Materials Project"}, "values": {"mean_charges_e": {"Cu": 0.5, "Zn": 0.9, "Sn": 1.42, "Se": -0.72, "S": -0.88}, "charges_of_unlike_sites_e": {"Sn1": 1.38, "Sn2": 1.44, "Sn3": 1.45}, "mean_basin_volumes_Å3": {"Cu": 14.3, "Zn": 13.8, "Sn": 19.6, "Se": 28.5, "S": 25.0}}, "ground_state": {"method": "r²SCAN", "program": "our DFT code", "energy_above_hull_meV_per_atom": 18, "magnetic_order": "none"}, "run_times": {"this_property": ["Our DFT code, r²SCAN single point with Bader charges (24 atoms, 80 k-points): 35 s on 16 vCPUs (AMD EPYC)."]}}